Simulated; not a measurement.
{"formula": "HfRhCuSn", "space_group": "F-43m", "property": "band gap", "method": {"name": "HSE06, without phonons or spin–orbit coupling, but for the values that name the coupling", "program": "our DFT code", "known_error": "In our tests on 13 compounds of Ru, Rh or Os without moments, to which it gave under 2.3 eV, HSE06's gap was always wider than the measured one, by 0.35 eV on average."}, "notes": ["HSE06's band edges were sought on its k-mesh, at points where the ground state's bands lie at or near their edges, and where its own levels pointed to a narrower gap. So a place that symmetry doesn't fix is usually taken from those bands, and is only rough.", "The change that spin–orbit coupling makes to the gap is from HSE06 made self-consistent with it.", "Coordinates of k are in the reciprocal axes of the conventional cell."], "caution": "Some of these results are doubtful; see the notes after them.", "structure": {"cell": {"a": 6.412}, "sites": [["Hf", "4a", 0, 0, 0], ["Rh", "4c", 0.25, 0.25, 0.25], ["Cu", "4d", 0.75, 0.75, 0.75], ["Sn", "4b", 0.5, 0.5, 0.5]], "relaxed_in": "r²SCAN", "starting_structure": "a calculated one from the Open Quantum Materials Database"}, "values": {"band_gap_eV": 0.06, "gap_type": "indirect", "valence_top_at": "near k = (0.33, 0.33, 0)", "conduction_bottom_at": "X", "least_direct_gap_eV": 1.42, "least_direct_gap_at": "near k = (0.52, 0.17, 0)", "band_gap_with_spin_orbit_eV": 0.0}, "ground_state": {"method": "r²SCAN", "program": "our DFT code", "energy_above_hull_meV_per_atom": 53, "band_gap_eV": 0.0, "band_gap_with_spin_orbit_eV": 0.0, "magnetic_order": "none"}, "repeats": [{"of": "relaxation and ground state", "report": ["VASP relaxed HfRhCuSn again in r²SCAN, from our DFT code's structure but with its own starting spins, with VASP's own PAW files and energies of the elements. Our DFT code's values are in brackets.", "It has space group F-43m, with a = 6.408 Å (6.412 Å).", "Formation energy: −0.533 eV per atom (−0.526).", "Volume: 16.44 Å³ per atom (16.48).", "Gap in HSE06: 0.06 eV (0.06).", "Gap in r²SCAN: 0.00 eV (0.00).", "For the gap, VASP ran HSE06 on a coarse k-mesh. Its gap is corrected by the change in our DFT code's from that mesh to the ground state's, which is −0.01 eV."], "run_times": {"this_calculation": ["The learned potential PET-OMat, finite-difference Hessian to precondition DFT's relaxation, 2 runs (4 atoms): 7 s each on 4 vCPUs (Intel Xeon).", "Our DFT code, HSE06 single point with band energies (4 atoms, 4×4×4 k-mesh, bands at 3 k-points): 10 s on 16 vCPUs (AMD EPYC)."]}}], "notes_on_the_results": {"notes": ["With the coupling, any gap is under 0.05 eV."]}, "run_times": {"this_property": ["Our DFT code, HSE06 single point with band energies, 2 runs (4 atoms, bands at 3 k-points): 9 s (4×4×4 k-mesh) and 14 s (6×6×6 k-mesh) on 16 vCPUs (AMD EPYC).", "Our DFT code, HSE06+SOC single point with band energies, 2 runs (4 atoms): 35 s (4×4×4 k-mesh, bands at 3 k-points) and 2.1 min (6×6×6 k-mesh, bands at 2 k-points) on 16 vCPUs (AMD EPYC).", "Together these used 49 vCPU-minutes."]}}